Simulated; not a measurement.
{"formula": "ZrNbPd", "space_group": "P4/nmm", "property": "plasma frequency and Fermi velocity", "method": {"name": "r²SCAN", "program": "The DFT code and BoltzTraP2 26.3.1", "known_error": "In our tests on 28 metals, its plasma frequencies missed the measured ones by 13% in the median and were mostly too high, most of all in the magnets Fe and FeSn, at 1.7 and 2.6 times the measured."}, "notes": ["BoltzTraP2 interpolated the bands from 440 irreducible k-points. The sums over the Fermi surface are at 300 K, without spin–orbit coupling. The plasma frequency is Drude's, unscreened. All electrons are taken to have one mean free path λ, which isn't calculated. Correlations that make electrons heavier are left out."], "structure": {"origin_choice": 2, "cell": {"a": 3.433, "c": 9.386}, "sites": [["Zr", "2c", 0.25, 0.25, 0.2292], ["Nb", "2c", 0.25, 0.25, 0.5721], ["Pd", "2c", 0.25, 0.25, 0.914]], "relaxed_in": "r²SCAN", "starting_structure": "a calculated one from the Alexandria database"}, "values": {"plasma_frequency_eV": 4.15, "rms_fermi_velocity_1e5_m_per_s": 4.42, "resistivity_times_mean_free_path_1e-16_ohm_m2": 13.1, "lowest_plasma_frequency_eV": 3.92, "highest_plasma_frequency_eV": 4.26, "resistivity_times_mean_free_path_along_best_axis_1e-16_ohm_m2": 12.4, "resistivity_times_mean_free_path_along_worst_axis_1e-16_ohm_m2": 14.9}, "ground_state": {"method": "r²SCAN", "program": "dft", "energy_above_hull_meV_per_atom": 36, "magnetic_order": "none"}, "notes_on_the_results": {"notes": ["The plasma frequency is 4.26 eV in the ab plane and 3.92 along c, with a root mean square of 4.15. On their own k-mesh, these sums have 0.62 states per eV and atom at the Fermi level.", "The resistivity times λ is 12.4 × 10⁻¹⁶ Ω m² in the ab plane and 14.9 along c, with a harmonic mean of 13.1."]}, "run_times": {"this_property": ["r²SCAN single point with band energies, 4 runs (6 atoms, 384 k-points): from 12 s (bands at 84 k-points) to 21 s (bands at 320 k-points) on 4 vCPUs, summing to 58 s.", "r²SCAN single point with band energies (6 atoms, 384 k-points, bands at 440 k-points): 7 s on 16 vCPUs (AMD EPYC).", "BoltzTraP2, band interpolation and Boltzmann transport, 3 runs (6 atoms, 6 bands): from 3 s (84 irreducible k-points) to 4 s (440 irreducible k-points) on 4 vCPUs (AMD EPYC), summing to 10 s.", "Together these used 6.4 vCPU-minutes."]}}